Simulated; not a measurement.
{"formula": "HgAl2Se4", "space_group": "I-4", "property": "point defect", "of": {"defect": "Se on Hg's site"}, "method": {"name": "r²SCAN supercell at one k-point, searched from several starting structures in PBEsol, corrected for its size, and set against HSE06's band edges", "program": "VASP 6.6.1, with our DFT code for the band edges and the permittivity, and pydefect 0.10.1 for the correction"}, "notes": ["Charges from +4 to −2 were calculated, in a supercell of 56 atoms whose images lie 11.6 Å apart. There, at one mean-value k-point, away from Γ, VASP relaxed 29 defect structures with PBEsol, and then, with r²SCAN, the best at each charge that the defect held. A relaxation stops, often at its first step in the second functional, once it is predicted to gain under 4 meV more in the first or 8 meV in the second, and that gain is counted. One that runs out of steps may have up to 50 meV left. The size correction (after Kumagai and Oba) uses a static permittivity of 10.0 to 11.5 by axis.", "The remaining notes are on the crystal's structure and ground state.", "The gap in r²SCAN is typically 20 to 30% too narrow, by our tests.", "With spin–orbit coupling a gap in r²SCAN is usually too narrow, so it needn't be nearer the real one than the gap without."], "caution": "Some of these results are doubtful; see the notes after them.", "values": {"host_band_gap_eV": 2.41, "stable_charges": [2, 1, 0, -2], "transition_levels": [{"charges": "+2/+1", "above_valence_band_eV": 0.32, "below_conduction_band_eV": 2.09}, {"charges": "+1/0", "above_valence_band_eV": 0.83, "below_conduction_band_eV": 1.58}, {"charges": "0/-2", "above_valence_band_eV": 1.87, "below_conduction_band_eV": 0.54}], "formation_energy_with_fermi_level_at_valence_band_top_eV": {"+2": 0.01, "+1": 0.32, "0": 1.16, "-1": 3.17, "-2": 4.89}, "formation_energy_with_fermi_level_in_mid_gap_eV": 1.16, "growth_for_these_energies": {"favours_the_defect": "most", "chemical_potentials_from_elements_at_0_K_eV": {"Se": 0.0, "Hg": -0.77}, "in_equilibrium_with": ["elemental Se", "solid Al₂Se₃ from the Materials Project"]}, "opposite_growth": {"chemical_potentials_from_elements_at_0_K_eV": {"Se": -0.77, "Hg": 0.0}, "in_equilibrium_with": ["elemental Hg", "solid Al₂Se₃ from the Materials Project"], "adds_to_formation_energy_eV": 1.54}, "unpaired_electrons": {"+2": 0, "+1": 1, "0": 0, "-2": 0}, "capture_of_a_carrier": {"charge_before": 1, "captures": "electron", "zero_phonon_line_eV": 1.58, "relaxation_energy_eV": 0.43, "mean_phonon_energy_meV": 30, "huang_rhys_factor": 14.4, "classical_barrier_to_nonradiative_capture_eV": 0.78, "emission_peak_if_radiative_eV": 1.15, "emission_width_at_300_K_eV": 0.37}}, "structure": {"cell": {"a": 5.811, "c": 10.819}, "sites": [["Hg", "2a", 0, 0, 0], ["Al", "2b", 0, 0, 0.5], ["Al", "2c", 0, 0.5, 0.25], ["Se", "8g", 0.2279, 0.2307, 0.6377]], "relaxed_in": "r²SCAN", "starting_structure": "a measured one from the Crystallography Open Database"}, "ground_state": {"method": "r²SCAN", "program": "our DFT code", "energy_above_hull_meV_per_atom": 0, "magnetic_order": "none"}, "notes_on_the_results": {"notes": ["Aligned by the mean electrostatic potential, HSE06's valence-band top lies 0.31 eV below r²SCAN's, and its conduction-band bottom 0.17 eV above r²SCAN's, whose gap is 1.93 eV with the supercell's settings. These values leave out spin–orbit coupling, which narrows the ground state's gap by 0.12 eV. Unless it is said below, a deep level stays put while those edges move, so its depth changes by that edge's shift.", "The level (0/−2) takes more than one electron at once (negative U), and there the charge −1 lies 0.15 eV higher.", "At a charge of +2, it has 4 Se at 2.58 to 2.67 Å, where Hg had 4 Se at 2.68 Å. At a charge of +1, with one unpaired electron and 81% of the atoms' spin on two Se, it has 3 Se at 2.48 to 2.69 Å, where Hg had 4 Se at 2.68 Å (of which 1 Se is now 3.18 Å away), and lies 0.6 Å off the site. At a charge of 0, it has 3 Se at 2.46 to 2.70 Å, where Hg had 4 Se at 2.68 Å (of which 1 Se is now 3.52 Å away), and lies 0.9 Å off the site. At a charge of −2, it has 2 Al at 2.46 to 2.62 Å and 2 Se at 2.49 to 2.87 Å, where Hg had 4 Se at 2.68 Å (of which 2 Se are now 3.61 to 3.71 Å away), and lies 1.6 Å off the site, and one Se atom has moved 0.9 Å away from the defect's site.", "At a charge of +1 the defect can capture an electron from the conduction-band bottom, which frees 1.58 eV. The atoms then move, by 3.4 amu^½ Å in mass-weighted distance, and give 0.43 eV to phonons, so the emission peaks at 1.15 eV. Of that relaxation, 0.10 eV is the correction for the cell's size, mostly for the ions' polarisation beyond it. The motion and its forces are only those within the cell. By the forces that set off that motion, the phonons' mean energy is 30 meV, and so the Huang–Rhys factor is 14. That makes the band 0.26 eV wide at half its height in the cold, and 0.37 eV at 300 K. The two states' parabolas cross 0.78 eV up, which is the classical barrier to capture without light. Any error in HSE06's gap passes into these energies. Stiff modes rule the phonons' mean energy, so the Huang–Rhys factor is a lower bound. In our tests in GaN, this method's emission peaks were 0.15 to 0.9 eV too low.", "By this method, the last hole at a charge of +2 is bound hardly more deeply, if at all, than one that traps itself in the perfect crystal, which gains 0.24 eV with its self-interaction avoided. So it may belong or pass to the host, and that charge may not be stable. Only the nearest neighbours are listed, so longer bonds may be left out. HSE06 often makes so wide a gap too narrow, by a few tenths of an eV or, in the widest, by over 2 eV, so levels may lie further from one edge or both than is given, and one just inside the true gap may be missed. The edges' error also passes into the formation energies of charged states, and of those with a shallow or localised carrier.", "The remaining notes are on the crystal's structure and ground state.", "Learned potentials relaxed some other structures of this formula and put them higher, and DFT didn't calculate them, so one may still be lower."], "on_the_method": {"known_error": "This sort of defect wasn't checked systematically, but donors' levels deeper than 0.1 eV were 0.4 eV from measured ones on average, and anion vacancies' 0.6 eV; formation energies were 0.5 eV off for Schottky and Frenkel pairs, nearly all in halides, and a like calculation of neutral oxygen vacancies was 0.8 eV off."}}, "run_times": {"this_property": ["Our DFT code, r²SCAN single point (7 atoms, 4×4×4 k-mesh): 8 s on 4 vCPUs (Intel Xeon).", "Our DFT code, HSE06 single point with band energies (7 atoms, 4×4×4 k-mesh, bands at 1 k-point): 36 s on 16 vCPUs (Intel Xeon).", "Our DFT code, r²SCAN single point with band energies (7 atoms, 5×5×5 k-mesh, bands at 4 k-points): 9 s on 4 vCPUs (Intel Xeon).", "Our DFT code, r²SCAN DFPT Γ-point phonons, permittivity and Born charges with their ground state (7 atoms, 75 k-points, 7×7×7 k-mesh for the density and further k-points of its own for the field's response): 49 s on 16 vCPUs (AMD EPYC).", "pydefect, finite-size charge corrections, 28 runs: 2 to 3 s each on 4 vCPUs (AMD EPYC), summing to 64 s.", "Its runs, timed or not, include those on the perfect crystal, and any on an element, but not those behind its hull of competing phases."]}}